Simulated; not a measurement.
{"formula": "Ba2CuAs2", "space_group": "C2/m", "property": "orbital make-up of the electronic states", "method": {"name": "r²SCAN+rVV10, with Löwdin's projections of the states", "program": "our DFT code", "known_error": "In our tests on 61 crystals, our DFT code and VASP agreed within 0.05 eV on a centre and 1 point on a share nine times in ten, but another choice of orbitals often changes a share by 10 to 60% of itself, and typically moves a centre by 0.1 eV, or by 0.3 for an early metal's d and 0.7 for a metal's p."}, "notes": ["Our DFT code projects the states on free atoms' orbitals, made orthogonal by Löwdin's method, and our own script averages over energy, so counts and shares are approximate.", "A shell's centre is the mean energy of the middle 80% of its filled states, over all its element's atoms, and its marks are the means around their 10% and 90% points. Its count includes its share of the bonds, so a formally empty shell has one too.", "Energies are from the Fermi level, and states are counted down to −12 eV, or −17 for Ba 5p, As 4s and As 4p. A shell may have gaps between its marks, so its centre is a mean and needn't be a level. Weight in a distant band can pull a mark far out, and the centre too.", "Densities of states are of both spins, and are converged to about 5%, except beside narrow peaks and in dips. Those at the Fermi level are averaged over about 0.1 eV, so beside a steep edge they take in its tail.", "The rest of the states lies in shells that aren't named, such as most elements' outer s, or in no orbital, as between the atoms. Most metals' empty p shells aren't projected on, so their neighbours' counts and shares take in part of that weight.", "The empty d shell of Ba is projected on for the shares, and not for the counts.", "The d shell of Ba is wide enough to take in part of the neighbours' states, so its weight at the Fermi level can be too high.", "These states are calculated without spin–orbit coupling, which would split Ba 5p."], "caution": "The crystal's structure or ground state is in some doubt; see the notes after the results.", "structure": {"cell": {"a": 11.819, "b": 4.368, "c": 11.341, "beta": 108.45}, "sites": [["Ba", "4i", 0.0867, 0, 0.407], ["Ba", "4i", 0.3044, 0, 0.8564], ["Cu", "4i", 0.4252, 0, 0.1747], ["As", "4i", 0.0421, 0, 0.909], ["As", "4i", 0.3508, 0, 0.3499]], "relaxed_in": "r²SCAN+rVV10", "starting_structure": "a calculated one from the Alexandria database"}, "values": {"filled_shells": {"Ba 5p": {"electrons_per_atom": 6.0, "centre_eV": -13.94, "lower_mark_eV": -14.6, "upper_mark_eV": -13.1}, "Cu 3d": {"electrons_per_atom": 9.8, "centre_eV": -3.3, "lower_mark_eV": -3.9, "upper_mark_eV": -2.2}, "As 4s": {"electrons_per_atom": 1.8, "centre_eV": -10.58, "lower_mark_eV": -12.9, "upper_mark_eV": -8.5}, "As 4p": {"electrons_per_atom": 4.6, "centre_eV": -2.56, "lower_mark_eV": -5.3, "upper_mark_eV": -1.1}}, "states_at_the_fermi_level_per_eV_per_atom": 0.012, "mean_states_per_eV_per_atom_in_ranges_from_the_fermi_level": {"−1.5 to 0 eV": 0.41, "−0.3 to 0 eV": 0.027, "0 to 0.3 eV": 0.14, "0 to 1.5 eV": 0.48}, "shares_at_the_fermi_level_percent": {"Ba 5d": 47, "As 4p": 34, "Cu 3d": 8, "As 4s": 1, "the rest": 9}, "states_at_the_fermi_level_per_eV_per_atom_of_its_element": {"Ba 5d": 0.015, "Cu 3d": 0.005, "As 4s": 0.0, "As 4p": 0.011}}, "ground_state": {"method": "r²SCAN+rVV10", "program": "our DFT code", "energy_above_hull_meV_per_atom": 28, "magnetic_order": "none"}, "notes_on_the_results": {"notes": ["Within 1.5 eV of the Fermi level the density of states, per eV and atom and averaged over about 0.1 eV, is highest (1.00) at −1.20 eV. It stays above half of that from −2.68 to −0.98 eV, which reaches beyond those 1.5 eV. Within 1.5 eV of the Fermi level it is lowest (0.010) at −0.05 eV.", "The remaining notes are on the crystal's structure and ground state.", "The ground state's bands, in r²SCAN+rVV10, touch or overlap only slightly, and that functional can close a real gap."]}, "run_times": {"this_property": ["Our DFT code, r²SCAN+rVV10 single point with density of states, 2 runs (10 atoms, 9×9×9 k-mesh, 17×17×17 k-mesh for the density of states): 2.7 to 3.1 min each on 16 vCPUs (AMD EPYC).", "Of these, the runs added for the analysis of the shells (methods run: r²SCAN+rVV10) used 43 vCPU-minutes.", "Of these, the runs added for the analysis of the Fermi level (methods run: r²SCAN+rVV10) used 50 vCPU-minutes.", "A calculation may also rest on runs that weren't added for it."]}}